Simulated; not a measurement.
{"material": "amorphous Si₆₈Ca₃₂ oxynitride with 60% N", "nominal_atomic_percent": {"Ca": 13.96, "N": 33.83, "O": 22.55, "Si": 29.66}, "how_its_cells_were_made": "The learned potential PET-MAD-S 1.6 cooled 6 melts of about 100 atoms (starting temperature 3800 to 4200 K) at 83 to 93 K/ps, with its pressure corrected to DFT's, to 45% of their starting temperature, and then to 300 K in a few ps. VASP, in r²SCAN+rVV10 without spin, then relaxed each glass's atoms and volume at 0 K. Springs kept the hot anions from pairing. So fast a quench leaves more disorder than a real glass has, and the composition may really crystallise or unmix.", "cell": "Number 2 of 6. One cell's values scatter about the glass's.", "atoms_in_the_cell": {"Ca": 14, "N": 34, "O": 23, "Si": 30}, "structure": {"method": "A learned potential's quench, last relaxed in r²SCAN+rVV10 by our DFT code.", "cubic_cell_side_angstrom": 10.948, "positions_angstrom": {"Ca": [[5.69, 5.5, 10.31], [10.92, 7.88, 9.09], [10.6, 9.05, 1.27], [2.12, 3.56, 10.43], [3.55, 1.99, 3.14], [4.36, 8.83, 9.07], [9.33, 3.72, 3.42], [6.71, 2.28, 1.86], [10.19, 2.82, 7.19], [1.47, 4.15, 4.11], [5.55, 8.94, 4.87], [4.89, 4.48, 4.51], [3.26, 9.01, 2.26], [7.66, 10.08, 6.94]], "N": [[3.81, 10.36, 10.72], [1.44, 1.91, 7.27], [5.08, 6.7, 8.42], [0.12, 2.47, 10.86], [6.11, 0.24, 5.4], [1.03, 6.55, 5.28], [1.75, 8.49, 0.25], [7.48, 4.72, 4.75], [2.54, 6.84, 3.35], [5.68, 8.74, 2.39], [4.37, 1.96, 7.28], [8.31, 1.59, 4.13], [2.42, 7.03, 9.04], [4.94, 0.44, 2.05], [1.26, 10.9, 9.5], [3.68, 6.27, 6.31], [7.72, 7.33, 3.53], [1.28, 5.59, 0.24], [9.25, 6.92, 5.44], [10.13, 0.12, 2.65], [9.4, 4.71, 0.88], [10.44, 6.03, 7.78], [3.14, 8.76, 5.15], [9.7, 0.09, 10.8], [7.7, 0.8, 8.74], [5.68, 4.53, 6.79], [3.8, 6.51, 0.68], [1.32, 0.11, 1.11], [3.32, 0.52, 5.6], [7.73, 10.81, 2.05], [9.89, 7.14, 0.4], [7.0, 6.48, 0.94], [10.68, 8.17, 3.35], [8.62, 9.67, 4.74]], "O": [[5.76, 2.53, 3.93], [5.2, 6.27, 3.02], [3.61, 2.2, 0.56], [1.21, 10.18, 6.68], [1.15, 2.09, 3.16], [0.13, 5.58, 2.73], [10.23, 0.65, 8.05], [10.49, 4.39, 5.46], [3.46, 4.38, 2.7], [9.0, 2.26, 1.49], [9.09, 9.37, 8.67], [5.92, 3.19, 9.09], [1.63, 10.51, 3.8], [8.16, 5.9, 9.6], [9.82, 3.88, 9.29], [8.31, 4.47, 7.4], [3.03, 3.21, 5.29], [5.95, 1.23, 10.76], [7.2, 2.46, 6.3], [3.61, 4.41, 8.5], [6.46, 7.0, 5.91], [7.88, 2.92, 10.53], [5.09, 10.03, 7.39]], "Si": [[9.1, 10.91, 9.15], [6.92, 1.95, 9.63], [2.16, 10.1, 10.8], [4.44, 0.83, 0.43], [8.75, 0.02, 3.72], [6.48, 7.2, 2.35], [0.93, 0.41, 7.84], [2.86, 2.01, 6.38], [9.22, 8.17, 4.2], [4.82, 0.42, 6.5], [9.22, 5.2, 8.55], [10.79, 5.78, 1.0], [0.37, 0.85, 10.75], [9.1, 0.64, 1.36], [5.37, 6.24, 6.86], [6.15, 10.27, 2.08], [4.87, 3.45, 7.87], [2.26, 10.17, 5.34], [10.54, 5.95, 6.1], [6.81, 1.67, 4.88], [0.83, 0.57, 2.74], [7.24, 4.06, 6.27], [0.75, 6.9, 3.57], [9.53, 3.25, 10.9], [3.43, 6.12, 8.13], [7.74, 6.35, 4.9], [2.32, 6.88, 10.78], [2.67, 7.15, 5.18], [8.51, 6.17, 0.29], [3.67, 5.95, 2.27]]}}, "density": {"method": "The volume that VASP's r²SCAN+rVV10 gave after the learned potential's quench.", "known_error": "It was 4% from the measured density (root mean square) in 45 oxide glasses and dense films.", "g_per_cm3": 2.84}, "thermal_conductivity": {"method": "Calculated by the harmonic theory of Allen and Feldman, in r²SCAN+rVV10 without spin, by our plane-wave PAW DFT code. That relaxed the cell's atoms again at its volume, to 0.003 eV/Å, and found its force constants by perturbation theory, at 500 eV and Γ. They were interpolated to 4×4×4 wavevectors, with the long-ranged forces of the Born charges. A mode's diffusivity sums its couplings to the others by the heat flux, and we gave that sum's delta function a Gaussian's standard deviation of 1.5 meV, which is four spacings of the lower half of the modes. The modes have Bose–Einstein statistics, and the structure is frozen at every temperature. Anharmonicity, the long free paths of sound waves, any electrons' heat and a film's interfaces are left out.", "known_error": "It usually reads low, and it failed its check on films. For about 55 bulk oxide glasses at room temperature, it gave a median 0.8 of the measured value, and 0.65 to 1.1 for eight in ten. About a quarter of those were measured as diffusivities, which we multiplied by our own heat capacities. For 19 oxide and nitride films the median was 0.8 too, but that range was 0.5 to 1.6, and it predicted the changes between one laboratory's films no better than assuming none. In–Zn and In–Ga–Zn oxides read 0.45 to 0.75, and no oxide of Hf or Zr could be checked. Other temperatures are nearly unchecked, and the cold values can be much lower still, as Si₃N₄'s was at 100 K.", "at_300_k_w_per_m_k": 1.04, "along_x_y_and_z_at_300_k_w_per_m_k": [1.13, 0.946, 1.04], "by_temperature_w_per_m_k": {"100 K": 0.475, "150 K": 0.692, "200 K": 0.845, "250 K": 0.956, "300 K": 1.04, "400 K": 1.15, "500 K": 1.21, "600 K": 1.26}}, "dielectric_response": {"method": "Perturbation theory in r²SCAN+rVV10 by our DFT code, on a shifted 2×2×2 mesh, with the ions' part from the harmonic modes at Γ. One soft mode can dominate that part in a cell.", "known_error": "These weren't themselves checked against measurements. In 356 oxide cells both constants were a median 2% above those of a method in VASP, whose static constant erred by about 25% against measured oxides. That one was 1.6 to 1.8 times too high for five of nine films with much La or Zr, and only 0.4 to 0.6 of the four highest measured constants, those of Nb₂O₅, SrTa₂O₆, LaLuO₃ and a bismuth borate.", "electronic_dielectric_constant": 3.44, "static_dielectric_constant": 10.2, "mean_born_charges_e": {"Ca": 2.39, "N": -2.33, "O": -2.04, "Si": 3.09}}, "run_times": ["r²SCAN+rVV10 relaxation, perturbation theory with a field and Allen–Feldman sums in our DFT code (101 atoms): 405 s on 16 vCPUs (AMD EPYC)."]}